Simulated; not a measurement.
{"formula": "Pd3Au2Bi", "space_group": "Cmmm", "property": "orbital make-up of the electronic states", "method": {"name": "r²SCAN, with Löwdin's projections of the states", "program": "our DFT code", "known_error": "In our tests on 61 crystals, our DFT code and VASP agreed within 0.05 eV on a centre and 1 point on a share nine times in ten, but another choice of orbitals often changes a share by 10 to 60% of itself, and typically moves a centre by 0.1 eV, or by 0.3 for an early metal's d and 0.7 for a metal's p."}, "notes": ["Our DFT code projects the states on free atoms' orbitals, made orthogonal by Löwdin's method, and our own script averages over energy, so counts and shares are approximate.", "A shell's centre is the mean energy of the middle 80% of its filled states, over all its element's atoms, and its marks are the means around their 10% and 90% points. Its count includes its share of the bonds, so a formally empty shell has one too.", "Energies are from the Fermi level, and states are counted down to −12 eV, or −17 for Bi 6s and Bi 6p. A shell may have gaps between its marks, so its centre is a mean and needn't be a level. Weight in a distant band can pull a mark far out, and the centre too.", "Densities of states are of both spins, and are converged to about 5%, except beside narrow peaks and in dips. Those at the Fermi level are averaged over about 0.1 eV, so beside a steep edge they take in its tail.", "The rest of the states lies in shells that aren't named, such as most elements' outer s, or in no orbital, as between the atoms. Most metals' empty p shells aren't projected on, so their neighbours' counts and shares take in part of that weight.", "These states are calculated without spin–orbit coupling, which would split Au 5d and Bi 6p."], "caution": "The crystal's structure or ground state is in some doubt; see the notes after the results.", "values": {"filled_shells": {"Pd 4d": {"electrons_per_atom": 9.4, "centre_eV": -2.63, "lower_mark_eV": -4.9, "upper_mark_eV": -1.2}, "Au 5d": {"electrons_per_atom": 9.7, "centre_eV": -4.35, "lower_mark_eV": -5.8, "upper_mark_eV": -1.9}, "Bi 6s": {"electrons_per_atom": 1.8, "centre_eV": -11.23, "lower_mark_eV": -12.6, "upper_mark_eV": -2.5}, "Bi 6p": {"electrons_per_atom": 3.0, "centre_eV": -4.52, "lower_mark_eV": -6.7, "upper_mark_eV": -0.9}}, "states_at_the_fermi_level_per_eV_per_atom": 0.4, "mean_states_per_eV_per_atom_in_ranges_from_the_fermi_level": {"−1.5 to 0 eV": 0.76, "−0.3 to 0 eV": 0.31, "0 to 0.3 eV": 0.53, "0 to 1.5 eV": 0.37}, "shares_at_the_fermi_level_percent": {"Pd 4d": 38, "Bi 6p": 24, "Au 5d": 9, "Bi 6s": 3, "the rest": 27}, "states_at_the_fermi_level_per_eV_per_atom_of_its_element": {"Pd 4d": 0.31, "Au 5d": 0.11, "Bi 6s": 0.063, "Bi 6p": 0.57}}, "structure": {"cell": {"a": 4.194, "b": 12.58, "c": 3.98}, "sites": [["Pd", "2a", 0, 0, 0], ["Pd", "4i", 0, 0.3324, 0], ["Au", "4j", 0, 0.1735, 0.5], ["Bi", "2c", 0.5, 0, 0.5]], "relaxed_in": "r²SCAN", "starting_structure": "a calculated one from the Alexandria database"}, "ground_state": {"method": "r²SCAN", "program": "our DFT code", "energy_above_hull_meV_per_atom": 34, "magnetic_order": "none"}, "notes_on_the_results": {"notes": ["Within 1.5 eV of the Fermi level the density of states, per eV and atom and averaged over about 0.1 eV, is highest (1.58) at −1.30 eV. Within 1.5 eV of the Fermi level it is lowest (0.24) at −0.30 eV.", "The remaining notes are on the crystal's structure and ground state.", "Another structure of this formula, one from Alexandria in space group P-3m1, lies 12 meV per atom below the crystal."]}, "run_times": {"this_property": ["Our DFT code, r²SCAN single point with density of states (6 atoms, 9×9×9 k-mesh, 17×17×17 k-mesh for the density of states): 25 s on 16 vCPUs (AMD EPYC)."]}}